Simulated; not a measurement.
{"formula": "SbBO3", "space_group": "P-1", "property": "orbital make-up of the electronic states", "method": {"name": "r²SCAN+rVV10, with Löwdin's projections of the states", "program": "our DFT code", "known_error": "In our tests on 61 crystals, our DFT code and VASP agreed within 0.05 eV on a centre and 1 point on a share nine times in ten, but another choice of orbitals often changes a share by 10 to 60% of itself, and typically moves a centre by 0.1 eV, or by 0.3 for an early metal's d and 0.7 for a metal's p."}, "notes": ["Our DFT code projects the states on free atoms' orbitals, made orthogonal by Löwdin's method, and our own script averages over energy, so counts and shares are approximate.", "A shell's centre is the mean energy of the middle 80% of its filled states, over all its element's atoms, and its marks are the means around their 10% and 90% points. Its count includes its share of the bonds, so a formally empty shell has one too.", "What a shell has below the lowest energy that is counted, as in the 2s bands of N, O and F, is left out, so its count can be short.", "Energies are from the valence-band top, and states are counted down to −12 eV, or −17 for Sb 5s. A shell may have gaps between its marks, so its centre is a mean and needn't be a level. Weight in a distant band can pull a mark far out, and the centre too.", "The shares of the highest filled and the lowest empty state are means over any states that are degenerate with them. Those within 0.3 eV can differ, since a flatter band nearby can outweigh that state.", "The rest of the states lies in shells that aren't named, such as most elements' outer s, or in no orbital, as between the atoms.", "These states are calculated without spin–orbit coupling, which would split Sb 5p.", "The remaining notes are on the crystal's structure and ground state.", "The gap in r²SCAN+rVV10 is typically 20 to 30% too narrow, by our tests."], "caution": "The crystal's structure or ground state is in some doubt; see the notes after the results.", "structure": {"cell": {"a": 4.61, "b": 4.759, "c": 6.175, "alpha": 78.75, "beta": 77.83, "gamma": 85.78}, "sites": [["Sb", "2i", 0.1022, 0.2489, 0.2445], ["B", "2i", 0.4905, 0.2547, 0.788], ["O", "2i", 0.2353, 0.3738, 0.9069], ["O", "2i", 0.2718, 0.5789, 0.3206], ["O", "2i", 0.4984, 0.9716, 0.7763]], "relaxed_in": "r²SCAN+rVV10", "starting_structure": "a calculated one from the Alexandria database"}, "values": {"filled_shells": {"Sb 5s": {"electrons_per_atom": 1.6, "centre_eV": -6.54, "lower_mark_eV": -10.1, "upper_mark_eV": -0.9}, "Sb 5p": {"electrons_per_atom": 1.5, "centre_eV": -4.46, "lower_mark_eV": -7.4, "upper_mark_eV": -1.1}, "B 2p": {"electrons_per_atom": 1.0, "centre_eV": -5.65, "lower_mark_eV": -8.1, "upper_mark_eV": -3.3}, "O 2p": {"electrons_per_atom": 5.0, "centre_eV": -4.12, "lower_mark_eV": -8.0, "upper_mark_eV": -1.7}}, "shares_within_0.3_eV_of_the_valence_band_top_percent": {"O 2p": 55, "Sb 5s": 25, "Sb 5p": 15, "B 2p": 1, "the rest": 3}, "shares_within_0.3_eV_of_the_conduction_band_bottom_percent": {"Sb 5p": 68, "O 2p": 10, "B 2p": 3, "Sb 5s": 1, "the rest": 18}, "shares_of_the_highest_filled_state_percent": {"O 2p": 56, "Sb 5s": 26, "Sb 5p": 14, "B 2p": 1, "the rest": 3}, "shares_of_the_lowest_empty_state_percent": {"Sb 5p": 68, "O 2p": 9, "B 2p": 2, "the rest": 19}}, "ground_state": {"method": "r²SCAN+rVV10", "program": "our DFT code", "energy_above_hull_meV_per_atom": 54, "magnetic_order": "none"}, "notes_on_the_results": {"notes": ["The remaining notes are on the crystal's structure and ground state.", "Started from a learned potential's guess instead, DFT relaxes the crystal into another form, with space group P-1 and 13.53 Å³ per atom, which is 4 meV per atom lower.", "Another structure of this formula, one built by analogy with a form of BiBO₃, in space group P2_1/c, lies 20 meV per atom below the crystal."]}, "run_times": {"this_property": ["Our DFT code, r²SCAN+rVV10 single point with density of states (10 atoms, 180 k-points, 1,440-point k-mesh for the density of states): 25 s on 16 vCPUs (AMD EPYC)."]}}